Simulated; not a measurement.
{"material": "amorphous Ta₀.₇Er₀.₃O₂.₂ on 4H-SiC", "family": "amorphous insulators on GaN and silicon carbide", "design": {"channel": "4H-SiC", "host": "Ta", "guest": "Er", "share": 0.3, "nitrogen": 0}, "what": "one cell of amorphous Ta₀.₇Er₀.₃O₂.₂", "formula": "Er9Ta21O66", "method": "Quenched from the melt with the learned potential PET-MAD, which also gave the vibrations, and relaxed with its cell in r²SCAN (our DFT code). The gap with vibrations is from one snapshot, so its difference from the gap at rest is noisy. A gap is at Γ. It passes over one filled level for every 20 anions, and up to as many empty ones that are spread over fewer than ten atoms. The optical permittivity is from r²SCAN in VASP.", "check_against_measurements": {"summary": "Barriers for holes were compared with 18 photoemission values from three groups, mostly of simple oxides on GaN. A change of insulator within one group's values was 0.63 eV off, against 1.03 eV for predicting no change, but among the metal oxides alone it was hardly better than predicting no change. Barriers for electrons failed the same check (1.6 eV off, no better than no change), and oxynitrides, the interface's own dipole and the other properties are unchecked.", "properties": {"barrier for holes": {"bar": "missed, with an error in a change of 0.63 eV, where 0.5 was allowed and predicting no change gives 1.03", "least_change_taken_as_resolved": "0.65 eV"}}, "failed": {"barrier for electrons": "an error in a change of 1.63 eV, against a bar of 0.50 and 1.60 for predicting no change"}}, "known_limit": "Against 12 measured cases on GaN and SiC, ten of this method's conduction edges were within about 0.8 eV, as often high as low. MgO's was about 3 eV too low, and that of an oxide of Al and Ti 1.5 eV too high. So a change in the barrier for electrons between insulators was no better than predicting none. Where our DFT code holds a lanthanide's 4f shell in the core, it uses pslibrary's PAW files with an added f projector. That projector was set by agreement with VASP, so a repeat in VASP isn't wholly independent.", "caveats": ["The learned potential treated Er as Y. DFT has Er with its 4f shell in the core, so the edges leave out any 4f levels.", "By our own rule, a cell is partly crystallised if its cations' strongest Bragg peak is over half a perfect crystal's. Glassy ones have 0.15 to 0.4 of it, and some lie between.", "The hybrid's gaps of these glasses can miss those of real films by about 2 eV either way. Silica's is 9.9 eV against a measured 8.9 (Afanas'ev and Stesmans, 2000), and MgO's barriers on GaN are 2.3 eV for holes and 0.1 for electrons, against a measured 1.2 and 2.8 (Supardan and colleagues, 2019)."], "quench_ps": 13.8, "partly_crystallised": false, "density_g_cm3": 7.816, "optical_permittivity_zz": 3.974, "gap_ev": {"r2scan": 3.763, "hse06": 4.812, "dielectric_dependent_pbe0": 5.593, "dielectric_dependent_pbe0_with_vibrations": 5.524}, "cations": {"Er": {"anions_around": 7.111, "median_bond_angstrom": 2.304}, "Ta": {"anions_around": 6.095, "median_bond_angstrom": 1.991}}, "largest_force_left_ev_angstrom": 0.13, "structure_from_learned_potential": {"lattice_angstrom": [[11.215, 0.0, 0.0], [0.0, 11.215, 0.0], [0.0, 0.0, 11.215]], "sites_fractional": [["Ta", 0.1958, 0.6092, 0.719], ["Er", 0.8366, 0.9666, 0.5482], ["O", 0.6822, 0.8963, 0.6621], ["Er", 0.6945, 0.398, 0.2159], ["O", 0.7042, 0.9533, 0.3585], ["O", 0.5287, 0.172, 0.6922], ["O", 0.0799, 0.7392, 0.0831], ["Ta", 0.8824, 0.2979, 0.5049], ["O", 0.0057, 0.8783, 0.5787], ["O", 0.058, 0.5613, 0.3065], ["O", 0.468, 0.3785, 0.5505], ["O", 0.1764, 0.9895, 0.224], ["Ta", 0.587, 0.2676, 0.5788], ["O", 0.8469, 0.5291, 0.8397], ["O", 0.5598, 0.6382, 0.5484], ["O", 0.7795, 0.7145, 0.3648], ["O", 0.6458, 0.9759, 0.1249], ["O", 0.2561, 0.8836, 0.9443], ["O", 0.2502, 0.802, 0.5099], ["O", 0.1042, 0.9356, 0.7869], ["Er", 0.1943, 0.6297, 0.424], ["O", 0.8938, 0.0596, 0.7144], ["Ta", 0.5986, 0.0813, 0.2982], ["O", 0.9953, 0.2785, 0.6342], ["Ta", 0.5543, 0.0298, 0.9842], ["O", 0.1829, 0.0216, 0.4771], ["Ta", 0.928, 0.5854, 0.7039], ["O", 0.3013, 0.5518, 0.2703], ["O", 0.0227, 0.9188, 0.9967], ["O", 0.884, 0.4207, 0.1712], ["Er", 0.496, 0.9824, 0.7003], ["Ta", 0.2186, 0.6436, 0.1411], ["Ta", 0.1618, 0.9124, 0.6108], ["Ta", 0.0662, 0.17, 0.0483], ["O", 0.3211, 0.6032, 0.5898], ["O", 0.5011, 0.1924, 0.0427], ["O", 0.6812, 0.088, 0.9108], ["Ta", 0.179, 0.4486, 0.9293], ["O", 0.7566, 0.2241, 0.5883], ["O", 0.2131, 0.1095, 0.0123], ["O", 0.1053, 0.2578, 0.1907], ["Ta", 0.0456, 0.8884, 0.1881], ["Ta", 0.9563, 0.1934, 0.7758], ["Ta", 0.4339, 0.7487, 0.5505], ["O", 0.979, 0.9102, 0.3349], ["O", 0.0129, 0.3265, 0.3812], ["O", 0.4118, 0.0531, 0.8793], ["Ta", 0.2396, 0.0344, 0.8542], ["O", 0.0694, 0.324, 0.9641], ["O", 0.4585, 0.9099, 0.5097], ["O", 0.885, 0.473, 0.582], ["O", 0.5965, 0.5363, 0.3271], ["O", 0.7961, 0.8127, 0.8801], ["Ta", 0.488, 0.3521, 0.006], ["Ta", 0.1144, 0.8001, 0.9093], ["O", 0.6589, 0.4168, 0.6694], ["O", 0.525, 0.3852, 0.8461], ["O", 0.3741, 0.6842, 0.1049], ["O", 0.1259, 0.1595, 0.8051], ["O", 0.8551, 0.8389, 0.1468], ["O", 0.9742, 0.0644, 0.159], ["Er", 0.061, 0.1139, 0.3445], ["O", 0.0258, 0.7016, 0.7944], ["Ta", 0.7279, 0.8181, 0.2518], ["Ta", 0.031, 0.4152, 0.2345], ["O", 0.5721, 0.883, 0.8878], ["O", 0.6728, 0.3935, 0.0059], ["O", 0.9299, 0.1404, 0.9471], ["O", 0.4983, 0.4598, 0.1395], ["O", 0.4473, 0.0315, 0.2615], ["O", 0.5713, 0.1589, 0.4432], ["O", 0.08, 0.4847, 0.7903], ["O", 0.1872, 0.7652, 0.2674], ["O", 0.4183, 0.7208, 0.3665], ["O", 0.1985, 0.6296, 0.9414], ["Ta", 0.4747, 0.6136, 0.242], ["Er", 0.4781, 0.5099, 0.6946], ["Er", 0.7268, 0.5654, 0.4875], ["O", 0.6278, 0.6054, 0.8133], ["O", 0.6612, 0.211, 0.2214], ["O", 0.4763, 0.7763, 0.7092], ["O", 0.5956, 0.7325, 0.192], ["O", 0.9027, 0.1316, 0.4494], ["O", 0.2945, 0.0088, 0.6901], ["O", 0.8027, 0.6851, 0.6561], ["Ta", 0.7128, 0.425, 0.8397], ["Er", 0.8315, 0.9722, 0.9922], ["O", 0.0836, 0.6009, 0.59], ["Er", 0.3125, 0.9188, 0.3488], ["O", 0.142, 0.4871, 0.1022], ["Ta", 0.6714, 0.7727, 0.785], ["O", 0.8181, 0.2992, 0.8153], ["O", 0.7665, 0.3842, 0.4055], ["O", 0.3206, 0.3684, 0.9832], ["O", 0.3003, 0.4911, 0.7913], ["O", 0.23, 0.7704, 0.7377]]}, "structure_after_r2scan": {"lattice_angstrom": [[11.162, 0.023, -0.192], [0.023, 10.93, 0.151], [-0.192, 0.151, 11.083]], "sites_fractional": [["Ta", 0.1897, 0.598, 0.7094], ["Er", 0.8089, 0.0055, 0.5699], ["O", 0.6649, 0.9006, 0.6539], ["Er", 0.7002, 0.4018, 0.2242], ["O", 0.7372, 0.929, 0.3533], ["O", 0.5614, 0.1628, 0.6814], ["O", 0.1209, 0.7414, 0.0624], ["Ta", 0.9087, 0.3061, 0.5076], ["O", 0.0027, 0.9106, 0.5551], ["O", 0.0868, 0.5635, 0.2901], ["O", 0.4854, 0.3449, 0.5196], ["O", 0.1702, 0.9922, 0.2063], ["Ta", 0.6226, 0.255, 0.5616], ["O", 0.834, 0.5421, 0.8586], ["O", 0.5383, 0.6182, 0.5543], ["O", 0.8393, 0.6737, 0.3753], ["O", 0.6486, 0.9837, 0.122], ["O", 0.2738, 0.8973, 0.9278], ["O", 0.2274, 0.7956, 0.4989], ["O", 0.1092, 0.9512, 0.7733], ["Er", 0.0486, 0.7092, 0.418], ["O", 0.877, 0.0315, 0.7598], ["Ta", 0.6235, 0.0624, 0.2882], ["O", 0.0141, 0.2559, 0.6395], ["Ta", 0.5544, 0.037, 0.9763], ["O", 0.1899, 0.0293, 0.4559], ["Ta", 0.9154, 0.5916, 0.7223], ["O", 0.3382, 0.5496, 0.2977], ["O", 0.0391, 0.9324, 0.9804], ["O", 0.8839, 0.4402, 0.1721], ["Er", 0.4787, 0.9885, 0.693], ["Ta", 0.2334, 0.6351, 0.1884], ["Ta", 0.1648, 0.9256, 0.6001], ["Ta", 0.0664, 0.1578, 0.0453], ["O", 0.3129, 0.5935, 0.5933], ["O", 0.4998, 0.1924, 0.056], ["O", 0.6816, 0.0977, 0.9075], ["Ta", 0.1759, 0.4441, 0.9265], ["O", 0.7962, 0.2076, 0.6254], ["O", 0.2285, 0.1209, 0.0187], ["O", 0.0821, 0.2348, 0.2092], ["Ta", 0.0547, 0.8765, 0.1571], ["Ta", 0.9234, 0.1928, 0.777], ["Ta", 0.414, 0.7392, 0.5462], ["O", 0.9745, 0.8688, 0.3142], ["O", 0.0072, 0.3595, 0.3801], ["O", 0.412, 0.0843, 0.8652], ["Ta", 0.2402, 0.0553, 0.8555], ["O", 0.0609, 0.3397, 0.0142], ["O", 0.4217, 0.9155, 0.518], ["O", 0.8842, 0.4692, 0.597], ["O", 0.6134, 0.5345, 0.3382], ["O", 0.7748, 0.8088, 0.8783], ["Ta", 0.4891, 0.3549, 0.0146], ["Ta", 0.1328, 0.8026, 0.8883], ["O", 0.6545, 0.4124, 0.6662], ["O", 0.5168, 0.3783, 0.8475], ["O", 0.3775, 0.6932, 0.122], ["O", 0.1002, 0.1784, 0.8472], ["O", 0.8744, 0.8166, 0.1192], ["O", 0.9601, 0.0435, 0.1483], ["Er", 0.0382, 0.0802, 0.338], ["O", 0.0043, 0.7202, 0.8017], ["Ta", 0.7858, 0.7944, 0.2616], ["Ta", 0.0384, 0.4117, 0.2095], ["O", 0.5562, 0.892, 0.8791], ["O", 0.6708, 0.394, 0.0139], ["O", 0.9153, 0.1556, 0.9555], ["O", 0.5097, 0.469, 0.1453], ["O", 0.4629, 0.0364, 0.2795], ["O", 0.6415, 0.1114, 0.4585], ["O", 0.0602, 0.4821, 0.79], ["O", 0.1816, 0.7748, 0.2746], ["O", 0.4445, 0.7481, 0.3637], ["O", 0.2069, 0.6225, 0.8946], ["Ta", 0.4937, 0.6252, 0.2509], ["Er", 0.457, 0.4632, 0.6675], ["Er", 0.7145, 0.5513, 0.5093], ["O", 0.612, 0.5985, 0.8113], ["O", 0.6679, 0.2145, 0.2347], ["O", 0.4683, 0.7779, 0.7029], ["O", 0.6397, 0.7287, 0.2066], ["O", 0.8977, 0.1435, 0.4392], ["O", 0.2817, 0.0403, 0.6809], ["O", 0.7806, 0.6821, 0.6564], ["Ta", 0.6964, 0.4358, 0.8459], ["Er", 0.8359, 0.9714, 0.9709], ["O", 0.058, 0.6207, 0.5963], ["Er", 0.3163, 0.9275, 0.3441], ["O", 0.1598, 0.5046, 0.0967], ["Ta", 0.6524, 0.7712, 0.7758], ["O", 0.8151, 0.316, 0.8242], ["O", 0.7474, 0.3588, 0.4375], ["O", 0.3206, 0.3737, 0.9908], ["O", 0.2767, 0.4492, 0.7712], ["O", 0.2188, 0.7725, 0.7242]]}, "run_times": ["r²SCAN and HSE06 on the channel's crystal in our DFT code (8 atoms): 8 s on 16 vCPUs (Intel Xeon).", "melt, quench and vibrations of the glass with PET-MAD, 6 runs (96 atoms): 1,854 to 4,961 s each on 4 vCPUs (AMD EPYC).", "r²SCAN relaxation of the glass in our DFT code, 6 runs (96 atoms): 198 to 1,386 s each on 16 vCPUs (Intel Xeon).", "levels of the glass in our DFT code, once with HSE06 and twice with dielectric-dependent PBE0, 6 runs (96 atoms): 283 to 347 s each on 16 vCPUs (AMD EPYC, Intel Xeon).", "melt and quench of the insulator on the channel with PET-MAD, 10 runs (276 atoms): 1,160 to 1,744 s each on 16 vCPUs (AMD EPYC, Intel Xeon).", "r²SCAN relaxation of the stack in our DFT code, 10 runs (372 atoms): 290 to 573 s each on 16 vCPUs (Intel Xeon)."]}